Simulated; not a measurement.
{"formula": "CuPO3", "space_group": "C2/m", "property": "relaxed structure and formation energy", "method": {"name": "r²SCAN", "program": "dft", "known_error": "On oxides and halides in our tests, it missed measured formation enthalpies by 0.07 eV per atom and volumes by 1% on average. Its competing phases and elements may have used any of our builds. Put on one zero, their energies agreed within 0.13 meV per atom in nine of ten, but about one magnetic run in fifty ended in another state."}, "notes": ["The hull is built from a list of measured and predicted phases of these elements, in the same method. Most of those were relaxed by a learned potential and then loosely by DFT, which in a few left the potential's cell as it was.", "In our tests the cohesive energies of 22 transition metals missed by 0.4 eV per atom on average, and a compound carries its elements' errors in proportion.", "A label such as O1 counts that element's sites, in the structure's order.", "The formation energy is relative to fcc Cu, black P (measured enthalpies usually start from red P or else from white P, which lies higher) and O₂ molecules.", "r²SCAN binds monovalent Cu in oxides too weakly against divalent Cu and the metal, by about 0.1 eV for each Cu atom in our test against measurement. So it makes Cu₂O unstable against CuO and Cu, though the real one is stable.", "r²SCAN puts Cu's and Ag's filled d levels too high, so such a compound's gap is typically 0.8 to 1.5 eV too narrow, and can close."], "caution": "Some of these results are doubtful; see the notes after them.", "values": {"formation_energy_eV_per_atom": -1.621, "energy_above_hull_meV_per_atom": 154, "cohesive_energy_eV_per_atom": 4.78, "band_gap_eV": 1.7, "gap_is_direct": false, "least_direct_gap_eV": 1.74, "density_g_per_cm3": 3.42, "volume_Å3_per_atom": 13.84, "magnetic_order": "none", "dimensions_of_bonding": 3, "is_polar": false, "nearest_neighbours_Å": {"P–O": 1.5, "Cu–O": 1.9}, "neighbours": {"Cu": "4 O (2 at 1.90 and 2 at 2.49 Å, the nearest two 179° apart) and 1 Cu at 2.62 Å [CuO₄, with angles of 84, 85, 97 and 179°]", "P": "4 O (2 at 1.50, 1 at 1.63 and 1 at 1.64 Å)", "O1": "2 P at 1.63 and 1.64 Å (93° apart)", "O2": "1 P at 1.50 Å and 2 Cu at 1.90 and 2.49 Å"}, "lowest_mixture_of_other_formulas": [{"formula": "CuP2O6", "space_group": "C2/c", "share_of_atoms": 0.9, "formation_energy_eV_per_atom": -1.973, "structure_is_from": "the Materials Project"}, {"formula": "Cu", "share_of_atoms": 0.1}], "energy_above_that_mixture_meV_per_atom": 154}, "structure": {"cell": {"a": 5.436, "b": 8.883, "c": 5.758, "beta": 84.55}, "sites": [["Cu", "4g", 0, 0.1474, 0], ["P", "4i", 0.3769, 0, 0.6808], ["O", "4i", 0.3286, 0, 0.4039], ["O", "8j", 0.201, 0.3552, 0.2009]], "relaxed_in": "r²SCAN", "before_relaxation": {"source": "a calculated one from the Open Quantum Materials Database", "space_group": "C2/m", "cell": {"a": 5.036, "b": 8.763, "c": 5.228, "beta": 100.31}, "sites": [["Cu", "4g", 0, 0.1604, 0], ["P", "4i", 0.3482, 0, 0.6541], ["O", "4i", 0.3219, 0, 0.3343], ["O", "8j", 0.2466, 0.3529, 0.2465]]}}, "notes_on_the_results": {"notes": ["DFT reaches this structure both by itself and after a learned potential has taken the relaxation's first steps. No distortion of lower symmetry was looked for, except any that an order of spins or orbitals brings, so the crystal may be unstable against one.", "The crystal's relaxation moved far from the starting structure.", "Through its 4 O, Cu shares edges with 2 Cu, and corners with 4 P. Through its 4 O, P shares an edge with 1 P, and corners with 4 Cu.", "Another structure of this formula, one from the Materials Project in space group R-3, lies 81 meV per atom below the crystal. That structure has a formation energy of −1.702 eV per atom and 15.4 Å³ per atom, and is listed with 30 atoms in its primitive cell. On its own mesh of k-points, that structure's gap is 2.2 eV in r²SCAN.", "No moments survive from a start with parallel spins.", "The band gap is indirect, from a point near k = (0.22, 1, 0.48) to Γ. The least direct gap lies at Γ. Here k is in the reciprocal axes of the conventional cell."]}, "run_times": {"relaxation_and_ground_state": ["The learned potential PET-MAD, first guess at the structure, which DFT may not use (10 atoms): 16 s on 4 vCPUs (AMD EPYC).", "r²SCAN single point, 2 runs (10 atoms, spin-polarised): 11 s (100 k-points) and 21 s (72 k-points) on 4 vCPUs (Intel Xeon).", "r²SCAN relaxation, 3 runs (10 atoms): from 20 s (100 k-points, 9 steps) to 22 s (72 k-points, 11 steps) on 4 vCPUs (Intel Xeon), summing to 63 s.", "r²SCAN relaxation (10 atoms, 288 k-points, 2 steps): 8 s on 16 vCPUs (Intel Xeon).", "r²SCAN single point with band energies, 2 runs (10 atoms, 63 k-points): 8 s (bands at 15 k-points) and 14 s (bands at 133 k-points) on 4 vCPUs (Intel Xeon).", "Together these used 11 vCPU-minutes."]}}